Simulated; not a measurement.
{"formula": "Sr3Ga4Sn2", "space_group": "C2/m", "property": "orbital make-up of the electronic states", "method": {"name": "r²SCAN, with Löwdin's projections of the states", "program": "our DFT code", "known_error": "In our tests on 61 crystals, our DFT code and VASP agreed within 0.05 eV on a centre and 1 point on a share nine times in ten, but another choice of orbitals often changes a share by 10 to 60% of itself, and typically moves a centre by 0.1 eV, or by 0.3 for an early metal's d and 0.7 for a metal's p."}, "notes": ["Our DFT code projects the states on free atoms' orbitals, made orthogonal by Löwdin's method, and our own script averages over energy, so counts and shares are approximate.", "A shell's centre is the mean energy of the middle 80% of its filled states, over all its element's atoms, and its marks are the means around their 10% and 90% points. Its count includes its share of the bonds, so a formally empty shell has one too.", "Energies are from the Fermi level, and states are counted down to −17 eV. A shell may have gaps between its marks, so its centre is a mean and needn't be a level. Weight in a distant band can pull a mark far out, and the centre too.", "Densities of states are of both spins, and are converged to about 5%, except beside narrow peaks and in dips. Those at the Fermi level are averaged over about 0.1 eV, so beside a steep edge they take in its tail.", "The rest of the states lies in shells that aren't named, such as most elements' outer s, or in no orbital, as between the atoms. Most metals' empty p shells aren't projected on, so their neighbours' counts and shares take in part of that weight.", "The empty d shell of Sr is projected on for the shares, and not for the counts.", "The d shell of Sr is wide enough to take in part of the neighbours' states, so its weight at the Fermi level can be too high.", "These states are calculated without spin–orbit coupling, which would split Sn 5p."], "values": {"filled_shells": {"Ga 4s": {"electrons_per_atom": 1.2, "centre_eV": -6.85, "lower_mark_eV": -9.3, "upper_mark_eV": -3.2}, "Ga 4p": {"electrons_per_atom": 2.6, "centre_eV": -2.65, "lower_mark_eV": -7.2, "upper_mark_eV": -0.7}, "Sn 5s": {"electrons_per_atom": 1.3, "centre_eV": -7.88, "lower_mark_eV": -9.5, "upper_mark_eV": -4.2}, "Sn 5p": {"electrons_per_atom": 3.3, "centre_eV": -2.51, "lower_mark_eV": -6.3, "upper_mark_eV": -0.9}}, "states_at_the_fermi_level_per_eV_per_atom": 0.26, "mean_states_per_eV_per_atom_in_ranges_from_the_fermi_level": {"−1.5 to 0 eV": 0.42, "−0.3 to 0 eV": 0.24, "0 to 0.3 eV": 0.27, "0 to 1.5 eV": 0.37}, "shares_at_the_fermi_level_percent": {"Sr 4d": 45, "Ga 4p": 36, "Sn 5p": 12, "Ga 4s": 3, "Sn 5s": 1, "the rest": 3}, "states_at_the_fermi_level_per_eV_per_atom_of_its_element": {"Sr 4d": 0.35, "Ga 4s": 0.017, "Ga 4p": 0.21, "Sn 5s": 0.009, "Sn 5p": 0.14}}, "structure": {"cell": {"a": 12.466, "b": 4.453, "c": 9.048, "beta": 96.97}, "sites": [["Sr", "2a", 0, 0, 0], ["Sr", "4i", 0.3328, 0, 0.3304], ["Ga", "4i", 0.0327, 0, 0.3772], ["Ga", "4i", 0.2607, 0, 0.9432], ["Sn", "4i", 0.382, 0, 0.7178]], "relaxed_in": "r²SCAN", "starting_structure": "a calculated one from the Alexandria database"}, "ground_state": {"method": "r²SCAN", "program": "our DFT code", "energy_above_hull_meV_per_atom": 8, "magnetic_order": "none"}, "notes_on_the_results": {"notes": ["Within 1.5 eV of the Fermi level the density of states, per eV and atom and averaged over about 0.1 eV, is highest (0.66) at −1.45 eV. Within 1.5 eV of the Fermi level it is lowest (0.23) at −0.25 eV."]}, "run_times": {"this_property": ["Our DFT code, r²SCAN single point with density of states, 2 runs (9 atoms, 324 k-points, 2,048-point k-mesh for the density of states): 49 to 62 s each on 16 vCPUs (AMD EPYC).", "Of these, the runs added for the analysis of the shells (methods run: r²SCAN) used 13 vCPU-minutes.", "Of these, the runs added for the analysis of the Fermi level (methods run: r²SCAN) used 17 vCPU-minutes.", "A calculation may also rest on runs that weren't added for it."]}}